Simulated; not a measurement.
{"material": "amorphous Si₀.₆Al₀.₄O₁.₈ on 4H-SiC", "family": "amorphous insulators on GaN and silicon carbide", "design": {"channel": "4H-SiC", "host": "Si", "guest": "Al", "share": 0.4, "nitrogen": 0}, "what": "one periodic stack of amorphous Si₀.₆Al₀.₄O₁.₈ and 4H-SiC(0001), with two interfaces", "formula": "Al16C120H24O84Si144", "method": "Quenched from the melt with the learned potential PET-MAD, and partly relaxed in r²SCAN with the channel's inner planes held. The barriers use this stack's line-up, HSE06 edges for the channel, and dielectric-dependent PBE0 edges for the vibrating glass. The channel is two mirrored halves, whose backs are capped with hydrogen and face each other across a gap.", "check_against_measurements": {"summary": "Barriers for holes were compared with 18 photoemission values from three groups, mostly of simple oxides on GaN. A change of insulator within one group's values was 0.63 eV off, against 1.03 eV for predicting no change, but among the metal oxides alone it was hardly better than predicting no change. Barriers for electrons failed the same check (1.6 eV off, no better than no change), and oxynitrides, the interface's own dipole and the other properties are unchecked.", "properties": {"barrier for holes": {"bar": "missed, with an error in a change of 0.63 eV, where 0.5 was allowed and predicting no change gives 1.03", "least_change_taken_as_resolved": "0.65 eV"}}, "failed": {"barrier for electrons": "an error in a change of 1.63 eV, against a bar of 0.50 and 1.60 for predicting no change"}}, "known_limit": "Against 12 measured cases on GaN and SiC, ten of this method's conduction edges were within about 0.8 eV, as often high as low. MgO's was about 3 eV too low, and that of an oxide of Al and Ti 1.5 eV too high. So a change in the barrier for electrons between insulators was no better than predicting none.", "caveats": ["By our own rule, a cell is partly crystallised if its cations' strongest Bragg peak is over half a perfect crystal's. Glassy ones have 0.15 to 0.4 of it, and some lie between.", "The hybrid's gaps of these glasses can miss those of real films by about 2 eV either way. Silica's is 9.9 eV against a measured 8.9 (Afanas'ev and Stesmans, 2000), and MgO's barriers on GaN are 2.3 eV for holes and 0.1 for electrons, against a measured 1.2 and 2.8 (Supardan and colleagues, 2019)."], "against_photoemission": "This very pair wasn't compared. In the check's SiO₂ on 4H-SiC, the insulator's conduction edge over the channel's valence edge is 0.13 eV above one group's measured value, and the barrier for holes is 0.88 eV above one group's measured value. This design may miss by another amount.", "quench_ps": 13.8, "partly_crystallised": false, "strongest_bragg_peak_of_the_cations": 0.243, "barriers_ev": {"electrons": 2.014, "holes": 3.555}, "r2scan_gap_at_one_k_point_ev": 2.484, "largest_force_left_ev_angstrom": 0.127, "structure_from_learned_potential": {"lattice_angstrom": [[9.228, 5.328, 0.0], [-9.228, 5.328, 0.0], [0.0, 0.0, 46.109]], "sites_fractional": [["Si", 0.99, 0.494, 0.5947], ["Si", 0.1661, 0.8338, 0.5955], ["Si", 0.003, 0.0053, 0.5952], ["Si", 0.1716, 0.3476, 0.5955], ["Si", 0.3376, 0.672, 0.5948], ["Si", 0.3331, 0.1706, 0.5927], ["Si", 0.5008, 0.5023, 0.593], ["Si", 0.663, 0.8368, 0.5938], ["Si", 0.5015, 0.0054, 0.5948], ["Si", 0.6622, 0.337, 0.5938], ["Si", 0.8326, 0.6709, 0.5951], ["Si", 0.8351, 0.1694, 0.5927], ["C", 0.1635, 0.6632, 0.5826], ["C", 0.3328, 0.0016, 0.5812], ["C", 0.1664, 0.174, 0.5816], ["C", 0.3372, 0.5068, 0.5803], ["C", 0.4983, 0.8382, 0.5802], ["C", 0.4992, 0.3362, 0.5788], ["C", 0.6665, 0.6707, 0.5809], ["C", 0.8338, 0.0018, 0.5813], ["C", 0.6684, 0.1718, 0.5809], ["C", 0.8305, 0.5028, 0.581], ["C", 0.0008, 0.8371, 0.5815], ["C", 1.0, 0.3349, 0.5805], ["Si", 0.1659, 0.6657, 0.5405], ["Si", 0.3331, 0.9999, 0.54], ["Si", 0.1664, 0.1681, 0.5401], ["Si", 0.334, 0.5011, 0.5396], ["Si", 0.4992, 0.8338, 0.5396], ["Si", 0.5, 0.3338, 0.5389], ["Si", 0.6665, 0.6673, 0.5398], ["Si", 0.8336, 0.0001, 0.5398], ["Si", 0.6668, 0.1676, 0.5397], ["Si", 0.8328, 0.5005, 0.5398], ["Si", 0.0002, 0.8341, 0.5402], ["Si", 0.0002, 0.3336, 0.5396], ["C", 0.1667, 0.5, 0.5262], ["C", 0.3333, 0.8333, 0.5262], ["C", 0.1667, 1.0, 0.5262], ["C", 0.3333, 0.3333, 0.5262], ["C", 0.5, 0.6667, 0.5262], ["C", 0.5, 0.1667, 0.5262], ["C", 0.6667, 0.5, 0.5262], ["C", 0.8333, 0.8333, 0.5262], ["C", 0.6667, 1.0, 0.5262], ["C", 0.8333, 0.3333, 0.5262], ["C", 0.0, 0.6667, 0.5262], ["C", 0.0, 0.1667, 0.5262], ["Si", 0.1667, 0.5, 0.4851], ["Si", 0.3333, 0.8333, 0.4851], ["Si", 0.1667, 1.0, 0.4851], ["Si", 0.3333, 0.3333, 0.4851], ["Si", 0.5, 0.6667, 0.4851], ["Si", 0.5, 0.1667, 0.4851], ["Si", 0.6667, 0.5, 0.4851], ["Si", 0.8333, 0.8333, 0.4851], ["Si", 0.6667, 1.0, 0.4851], ["Si", 0.8333, 0.3333, 0.4851], ["Si", 0.0, 0.6667, 0.4851], ["Si", 0.0, 0.1667, 0.4851], ["C", 0.1667, 0.6667, 0.4714], ["C", 0.3333, 0.0, 0.4714], ["C", 0.1667, 0.1667, 0.4714], ["C", 0.3333, 0.5, 0.4714], ["C", 0.5, 0.8333, 0.4714], ["C", 0.5, 0.3333, 0.4714], ["C", 0.6667, 0.6667, 0.4714], ["C", 0.8333, 0.0, 0.4714], ["C", 0.6667, 0.1667, 0.4714], ["C", 0.8333, 0.5, 0.4714], ["C", 0.0, 0.8333, 0.4714], ["C", 0.0, 0.3333, 0.4714], ["Si", 0.1667, 0.6667, 0.4305], ["Si", 0.3333, 0.0, 0.4305], ["Si", 0.1667, 0.1667, 0.4305], ["Si", 0.3333, 0.5, 0.4305], ["Si", 0.5, 0.8333, 0.4305], ["Si", 0.5, 0.3333, 0.4305], ["Si", 0.6667, 0.6667, 0.4305], ["Si", 0.8333, 0.0, 0.4305], ["Si", 0.6667, 0.1667, 0.4305], ["Si", 0.8333, 0.5, 0.4305], ["Si", 0.0, 0.8333, 0.4305], ["Si", 0.0, 0.3333, 0.4305], ["C", 1.0, 0.5, 0.417], ["C", 0.1667, 0.8333, 0.417], ["C", 0.0, 0.0, 0.417], ["C", 0.1667, 0.3333, 0.417], ["C", 0.3333, 0.6667, 0.417], ["C", 0.3333, 0.1667, 0.417], ["C", 0.5, 0.5, 0.417], ["C", 0.6667, 0.8333, 0.417], ["C", 0.5, 1.0, 0.417], ["C", 0.6667, 0.3333, 0.417], ["C", 0.8333, 0.6667, 0.417], ["C", 0.8333, 0.1667, 0.417], ["Si", 1.0, 0.5, 0.3759], ["Si", 0.1667, 0.8333, 0.3759], ["Si", 0.0, 0.0, 0.3759], ["Si", 0.1667, 0.3333, 0.3759], ["Si", 0.3333, 0.6667, 0.3759], ["Si", 0.3333, 0.1667, 0.3759], ["Si", 0.5, 0.5, 0.3759], ["Si", 0.6667, 0.8333, 0.3759], ["Si", 0.5, 1.0, 0.3759], ["Si", 0.6667, 0.3333, 0.3759], ["Si", 0.8333, 0.6667, 0.3759], ["Si", 0.8333, 0.1667, 0.3759], ["C", 0.1667, 0.6667, 0.3622], ["C", 0.3333, 0.0, 0.3622], ["C", 0.1667, 0.1667, 0.3622], ["C", 0.3333, 0.5, 0.3622], ["C", 0.5, 0.8333, 0.3622], ["C", 0.5, 0.3333, 0.3622], ["C", 0.6667, 0.6667, 0.3622], ["C", 0.8333, 0.0, 0.3622], ["C", 0.6667, 0.1667, 0.3622], ["C", 0.8333, 0.5, 0.3622], ["C", 0.0, 0.8333, 0.3622], ["C", 0.0, 0.3333, 0.3622], ["H", 0.1667, 0.6667, 0.339], ["H", 0.3333, 0.0, 0.339], ["H", 0.1667, 0.1667, 0.339], ["H", 0.3333, 0.5, 0.339], ["H", 0.5, 0.8333, 0.339], ["H", 0.5, 0.3333, 0.339], ["H", 0.6667, 0.6667, 0.339], ["H", 0.8333, 0.0, 0.339], ["H", 0.6667, 0.1667, 0.339], ["H", 0.8333, 0.5, 0.339], ["H", 0.0, 0.8333, 0.339], ["H", 0.0, 0.3333, 0.339], ["Si", 0.0035, 0.5047, 0.9989], ["Si", 0.1602, 0.8294, 0.9981], ["Si", 0.0017, 0.0027, 0.0003], ["Si", 0.1619, 0.3311, 0.0006], ["Si", 0.3356, 0.6697, 0.0004], ["Si", 0.3332, 0.1746, 0.9992], ["Si", 0.5, 0.4984, 0.0002], ["Si", 0.6645, 0.8312, 0.0019], ["Si", 0.5019, 0.0015, 0.9998], ["Si", 0.6744, 0.3421, 0.997], ["Si", 0.8315, 0.6699, 0.0012], ["Si", 0.836, 0.167, 0.998], ["C", 0.169, 0.6692, 0.0134], ["C", 0.3311, 0.0013, 0.0107], ["C", 0.1666, 0.1681, 0.0148], ["C", 0.3319, 0.4997, 0.0127], ["C", 0.5006, 0.8353, 0.0148], ["C", 0.504, 0.3347, 0.0133], ["C", 0.6627, 0.6655, 0.0147], ["C", 0.832, 0.9995, 0.0134], ["C", 0.6695, 0.1705, 0.0113], ["C", 0.8373, 0.5044, 0.0133], ["C", 0.0007, 0.8362, 0.0137], ["C", 0.9975, 0.3353, 0.0133], ["Si", 0.1668, 0.6671, 0.0544], ["Si", 0.3325, 0.0001, 0.0535], ["Si", 0.1669, 0.1669, 0.0549], ["Si", 0.3329, 0.4997, 0.0543], ["Si", 0.5001, 0.8337, 0.0552], ["Si", 0.5011, 0.3335, 0.0542], ["Si", 0.6657, 0.6662, 0.0552], ["Si", 0.8331, 0.0002, 0.0545], ["Si", 0.6677, 0.1679, 0.0535], ["Si", 0.834, 0.5002, 0.0542], ["Si", 0.0007, 0.8341, 0.0545], ["Si", 0.999, 0.3337, 0.0543], ["C", 0.1667, 0.5, 0.0681], ["C", 0.3333, 0.8333, 0.0681], ["C", 0.1667, 1.0, 0.0681], ["C", 0.3333, 0.3333, 0.0681], ["C", 0.5, 0.6667, 0.0681], ["C", 0.5, 0.1667, 0.0681], ["C", 0.6667, 0.5, 0.0681], ["C", 0.8333, 0.8333, 0.0681], ["C", 0.6667, 1.0, 0.0681], ["C", 0.8333, 0.3333, 0.0681], ["C", 0.0, 0.6667, 0.0681], ["C", 0.0, 0.1667, 0.0681], ["Si", 0.1667, 0.5, 0.1092], ["Si", 0.3333, 0.8333, 0.1092], ["Si", 0.1667, 1.0, 0.1092], ["Si", 0.3333, 0.3333, 0.1092], ["Si", 0.5, 0.6667, 0.1092], ["Si", 0.5, 0.1667, 0.1092], ["Si", 0.6667, 0.5, 0.1092], ["Si", 0.8333, 0.8333, 0.1092], ["Si", 0.6667, 1.0, 0.1092], ["Si", 0.8333, 0.3333, 0.1092], ["Si", 0.0, 0.6667, 0.1092], ["Si", 0.0, 0.1667, 0.1092], ["C", 0.1667, 0.6667, 0.1229], ["C", 0.3333, 0.0, 0.1229], ["C", 0.1667, 0.1667, 0.1229], ["C", 0.3333, 0.5, 0.1229], ["C", 0.5, 0.8333, 0.1229], ["C", 0.5, 0.3333, 0.1229], ["C", 0.6667, 0.6667, 0.1229], ["C", 0.8333, 0.0, 0.1229], ["C", 0.6667, 0.1667, 0.1229], ["C", 0.8333, 0.5, 0.1229], ["C", 0.0, 0.8333, 0.1229], ["C", 0.0, 0.3333, 0.1229], ["Si", 0.1667, 0.6667, 0.1638], ["Si", 0.3333, 0.0, 0.1638], ["Si", 0.1667, 0.1667, 0.1638], ["Si", 0.3333, 0.5, 0.1638], ["Si", 0.5, 0.8333, 0.1638], ["Si", 0.5, 0.3333, 0.1638], ["Si", 0.6667, 0.6667, 0.1638], ["Si", 0.8333, 0.0, 0.1638], ["Si", 0.6667, 0.1667, 0.1638], ["Si", 0.8333, 0.5, 0.1638], ["Si", 0.0, 0.8333, 0.1638], ["Si", 0.0, 0.3333, 0.1638], ["C", 1.0, 0.5, 0.1774], ["C", 0.1667, 0.8333, 0.1774], ["C", 0.0, 0.0, 0.1774], ["C", 0.1667, 0.3333, 0.1774], ["C", 0.3333, 0.6667, 0.1774], ["C", 0.3333, 0.1667, 0.1774], ["C", 0.5, 0.5, 0.1774], ["C", 0.6667, 0.8333, 0.1774], ["C", 0.5, 1.0, 0.1774], ["C", 0.6667, 0.3333, 0.1774], ["C", 0.8333, 0.6667, 0.1774], ["C", 0.8333, 0.1667, 0.1774], ["Si", 1.0, 0.5, 0.2184], ["Si", 0.1667, 0.8333, 0.2184], ["Si", 0.0, 0.0, 0.2184], ["Si", 0.1667, 0.3333, 0.2184], ["Si", 0.3333, 0.6667, 0.2184], ["Si", 0.3333, 0.1667, 0.2184], ["Si", 0.5, 0.5, 0.2184], ["Si", 0.6667, 0.8333, 0.2184], ["Si", 0.5, 1.0, 0.2184], ["Si", 0.6667, 0.3333, 0.2184], ["Si", 0.8333, 0.6667, 0.2184], ["Si", 0.8333, 0.1667, 0.2184], ["C", 0.1667, 0.6667, 0.2321], ["C", 0.3333, 0.0, 0.2321], ["C", 0.1667, 0.1667, 0.2321], ["C", 0.3333, 0.5, 0.2321], ["C", 0.5, 0.8333, 0.2321], ["C", 0.5, 0.3333, 0.2321], ["C", 0.6667, 0.6667, 0.2321], ["C", 0.8333, 0.0, 0.2321], ["C", 0.6667, 0.1667, 0.2321], ["C", 0.8333, 0.5, 0.2321], ["C", 0.0, 0.8333, 0.2321], ["C", 0.0, 0.3333, 0.2321], ["H", 0.1667, 0.6667, 0.2553], ["H", 0.3333, 0.0, 0.2553], ["H", 0.1667, 0.1667, 0.2553], ["H", 0.3333, 0.5, 0.2553], ["H", 0.5, 0.8333, 0.2553], ["H", 0.5, 0.3333, 0.2553], ["H", 0.6667, 0.6667, 0.2553], ["H", 0.8333, 0.0, 0.2553], ["H", 0.6667, 0.1667, 0.2553], ["H", 0.8333, 0.5, 0.2553], ["H", 0.0, 0.8333, 0.2553], ["H", 0.0, 0.3333, 0.2553], ["O", 0.862, 0.5495, 0.7899], ["O", 0.0054, 0.0231, 0.9652], ["O", 0.7498, 0.8739, 0.7276], ["O", 0.893, 0.0197, 0.6803], ["Si", 0.4884, 0.598, 0.7814], ["O", 0.3029, 0.2156, 0.8715], ["Si", 0.9117, 0.3216, 0.6526], ["Al", 0.1671, 0.815, 0.6672], ["O", 0.4306, 0.8412, 0.7657], ["O", 0.3721, 0.7977, 0.872], ["O", 0.5927, 0.5308, 0.7903], ["O", 0.6502, 0.8441, 0.6287], ["O", 0.8509, 0.8489, 0.9175], ["O", 0.0548, 0.7603, 0.8188], ["Si", 0.5178, 0.1593, 0.8174], ["O", 0.1618, 0.3848, 0.8709], ["Si", 0.0312, 0.0169, 0.6654], ["Si", 0.8355, 0.9397, 0.7587], ["O", 0.6354, 0.3352, 0.6295], ["O", 0.1747, 0.1543, 0.6768], ["O", 0.4992, 0.3076, 0.9216], ["O", 0.0491, 0.3834, 0.6743], ["O", 0.0853, 0.0016, 0.8404], ["Al", 0.4887, 0.213, 0.8893], ["Si", 0.0381, 0.835, 0.8488], ["O", 0.4972, 0.6286, 0.7471], ["O", 0.5265, 0.8493, 0.9174], ["Si", 0.2079, 0.739, 0.8833], ["Al", 0.8218, 0.6981, 0.6658], ["Si", 0.8163, 0.5442, 0.7216], ["O", 0.945, 0.6891, 0.7351], ["O", 0.8873, 0.8392, 0.7746], ["O", 0.8364, 0.1725, 0.6303], ["Si", 0.3173, 0.2567, 0.697], ["O", 0.766, 0.5613, 0.6902], ["O", 0.6936, 0.3621, 0.9624], ["Si", 0.7407, 0.8954, 0.6939], ["O", 0.9223, 0.6069, 0.92], ["O", 0.3553, 0.677, 0.631], ["Al", 0.044, 0.5993, 0.807], ["Si", 0.0596, 0.4337, 0.857], ["O", 0.0374, 0.1748, 0.9155], ["O", 0.6973, 0.3142, 0.8968], ["O", 0.2481, 0.6379, 0.7285], ["O", 0.359, 0.6924, 0.9648], ["O", 0.1556, 0.8516, 0.8735], ["O", 0.0237, 0.2995, 0.7828], ["O", 0.0213, 0.5227, 0.9633], ["Al", 0.7287, 0.2178, 0.8699], ["O", 0.1928, 0.2635, 0.8218], ["O", 0.6408, 0.8131, 0.9643], ["O", 0.8782, 0.433, 0.7142], ["O", 0.6876, 0.4495, 0.7453], ["Si", 0.5577, 0.8969, 0.79], ["O", 0.1947, 0.7042, 0.9177], ["Al", 0.1953, 0.2824, 0.8953], ["O", 0.4372, 0.0363, 0.8985], ["Si", 0.2363, 0.1539, 0.8384], ["Si", 0.3749, 0.0332, 0.7129], ["O", 0.1304, 0.8016, 0.963], ["O", 0.5001, 0.485, 0.629], ["O", 0.5261, 0.738, 0.8023], ["Si", 0.6841, 0.4525, 0.781], ["O", 0.3304, 0.2056, 0.9645], ["O", 0.3262, 0.1509, 0.7205], ["O", 0.6794, 0.5783, 0.916], ["Si", 0.9744, 0.241, 0.7494], ["O", 0.764, 0.23, 0.6739], ["O", 0.9519, 0.4552, 0.6301], ["O", 0.0081, 0.8521, 0.6734], ["O", 0.352, 0.1311, 0.8186], ["O", 0.3166, 0.4811, 0.7871], ["O", 0.5751, 0.2146, 0.8503], ["O", 0.3161, 0.3885, 0.9212], ["O", 0.3833, 0.6112, 0.6803], ["O", 0.881, 0.7334, 0.862], ["O", 0.3165, 0.3862, 0.7127], ["O", 0.0093, 0.0161, 0.6306], ["O", 0.521, 0.0176, 0.6297], ["Al", 0.0705, 0.5005, 0.7073], ["O", 0.8161, 0.6793, 0.9672], ["Al", 0.662, 0.0606, 0.6529], ["O", 0.0889, 0.5913, 0.8664], ["O", 0.8092, 0.1885, 0.7406], ["Al", 0.969, 0.7352, 0.772], ["Al", 0.3696, 0.5638, 0.7192], ["O", 0.1772, 0.3892, 0.6295], ["Si", 0.0083, 0.1636, 0.9494], ["O", 0.6126, 0.9226, 0.6796], ["Al", 0.7044, 0.4276, 0.9264], ["Si", 0.489, 0.3336, 0.642], ["Si", 0.0632, 0.6593, 0.9411], ["Al", 0.5235, 0.7368, 0.6564], ["O", 0.8267, 0.6667, 0.6298], ["O", 0.723, 0.9666, 0.7784], ["O", 0.6572, 0.0319, 0.8739], ["Si", 0.4046, 0.3489, 0.943], ["O", 0.1684, 0.8285, 0.63], ["O", 0.6136, 0.2914, 0.7945], ["O", 0.0803, 0.372, 0.7294], ["O", 0.9801, 0.0904, 0.7498], ["O", 0.3497, 0.193, 0.6278], ["O", 0.8605, 0.1609, 0.9626], ["Si", 0.5046, 0.9355, 0.8898], ["Al", 0.7287, 0.7279, 0.9417], ["Si", 0.5005, 0.8339, 0.9512], ["O", 0.5493, 0.1183, 0.7149], ["O", 0.6872, 0.7441, 0.6759], ["Si", 0.2735, 0.7681, 0.7512], ["O", 0.4998, 0.4914, 0.9644], ["O", 0.5111, 0.9795, 0.9646], ["Si", 0.1664, 0.3735, 0.8024], ["O", 0.1377, 0.6396, 0.6768], ["O", 0.1401, 0.3094, 0.9658], ["O", 0.8936, 0.3179, 0.8531], ["O", 0.4629, 0.3211, 0.676], ["O", 0.3192, 0.96, 0.6816], ["Al", 0.2201, 0.5366, 0.6561], ["O", 0.5369, 0.0192, 0.8085], ["Al", 0.7328, 0.2384, 0.7138], ["O", 0.1164, 0.4847, 0.821], ["O", 0.1333, 0.6975, 0.774], ["O", 0.273, 0.9017, 0.7356], ["Al", 0.8495, 0.7084, 0.899]]}, "structure_after_r2scan": {"lattice_angstrom": [[9.228, 5.328, 0.0], [-9.228, 5.328, 0.0], [0.0, 0.0, 46.109]], "sites_fractional": [["Si", 0.9891, 0.4887, 0.5951], ["Si", 0.1667, 0.8298, 0.5959], ["Si", 0.0033, 0.0004, 0.5953], ["Si", 0.1708, 0.3422, 0.595], ["Si", 0.3378, 0.6674, 0.595], ["Si", 0.3327, 0.1669, 0.5928], ["Si", 0.5002, 0.4979, 0.5935], ["Si", 0.6642, 0.8358, 0.5944], ["Si", 0.5021, 0.0026, 0.5952], ["Si", 0.6626, 0.3334, 0.5939], ["Si", 0.8332, 0.6668, 0.5953], ["Si", 0.8365, 0.1661, 0.5921], ["C", 0.1636, 0.6595, 0.5831], ["C", 0.3329, 0.9985, 0.5815], ["C", 0.1659, 0.1696, 0.5816], ["C", 0.3374, 0.5029, 0.5804], ["C", 0.4987, 0.8349, 0.5806], ["C", 0.4993, 0.333, 0.579], ["C", 0.6664, 0.6685, 0.5818], ["C", 0.8345, 0.9982, 0.5812], ["C", 0.6691, 0.1689, 0.5809], ["C", 0.8308, 0.4996, 0.5811], ["C", 0.0012, 0.8332, 0.5817], ["C", 0.0005, 0.3321, 0.5801], ["Si", 0.1658, 0.6647, 0.5407], ["Si", 0.3332, 0.9992, 0.5402], ["Si", 0.1662, 0.1673, 0.5401], ["Si", 0.3342, 0.5005, 0.5397], ["Si", 0.4992, 0.8332, 0.5398], ["Si", 0.5, 0.3335, 0.539], ["Si", 0.6664, 0.667, 0.5401], ["Si", 0.8336, 0.9992, 0.5398], ["Si", 0.6668, 0.1673, 0.5397], ["Si", 0.8329, 0.4999, 0.54], ["Si", 0.0003, 0.8334, 0.5404], ["Si", 0.0003, 0.3333, 0.5394], ["C", 0.1667, 0.5, 0.5262], ["C", 0.3333, 0.8333, 0.5262], ["C", 0.1667, 1.0, 0.5262], ["C", 0.3333, 0.3333, 0.5262], ["C", 0.5, 0.6667, 0.5262], ["C", 0.5, 0.1667, 0.5262], ["C", 0.6667, 0.5, 0.5262], ["C", 0.8333, 0.8333, 0.5262], ["C", 0.6667, 1.0, 0.5262], ["C", 0.8333, 0.3333, 0.5262], ["C", 0.0, 0.6667, 0.5262], ["C", 0.0, 0.1667, 0.5262], ["Si", 0.1667, 0.5, 0.4851], ["Si", 0.3333, 0.8333, 0.4851], ["Si", 0.1667, 1.0, 0.4851], ["Si", 0.3333, 0.3333, 0.4851], ["Si", 0.5, 0.6667, 0.4851], ["Si", 0.5, 0.1667, 0.4851], ["Si", 0.6667, 0.5, 0.4851], ["Si", 0.8333, 0.8333, 0.4851], ["Si", 0.6667, 1.0, 0.4851], ["Si", 0.8333, 0.3333, 0.4851], ["Si", 0.0, 0.6667, 0.4851], ["Si", 0.0, 0.1667, 0.4851], ["C", 0.1667, 0.6667, 0.4714], ["C", 0.3333, 0.0, 0.4714], ["C", 0.1667, 0.1667, 0.4714], ["C", 0.3333, 0.5, 0.4714], ["C", 0.5, 0.8333, 0.4714], ["C", 0.5, 0.3333, 0.4714], ["C", 0.6667, 0.6667, 0.4714], ["C", 0.8333, 0.0, 0.4714], ["C", 0.6667, 0.1667, 0.4714], ["C", 0.8333, 0.5, 0.4714], ["C", 0.0, 0.8333, 0.4714], ["C", 0.0, 0.3333, 0.4714], ["Si", 0.1667, 0.6667, 0.4305], ["Si", 0.3333, 0.0, 0.4305], ["Si", 0.1667, 0.1667, 0.4305], ["Si", 0.3333, 0.5, 0.4305], ["Si", 0.5, 0.8333, 0.4305], ["Si", 0.5, 0.3333, 0.4305], ["Si", 0.6667, 0.6667, 0.4305], ["Si", 0.8333, 0.0, 0.4305], ["Si", 0.6667, 0.1667, 0.4305], ["Si", 0.8333, 0.5, 0.4305], ["Si", 0.0, 0.8333, 0.4305], ["Si", 0.0, 0.3333, 0.4305], ["C", 1.0, 0.5, 0.417], ["C", 0.1667, 0.8333, 0.417], ["C", 0.0, 0.0, 0.417], ["C", 0.1667, 0.3333, 0.417], ["C", 0.3333, 0.6667, 0.417], ["C", 0.3333, 0.1667, 0.417], ["C", 0.5, 0.5, 0.417], ["C", 0.6667, 0.8333, 0.417], ["C", 0.5, 1.0, 0.417], ["C", 0.6667, 0.3333, 0.417], ["C", 0.8333, 0.6667, 0.417], ["C", 0.8333, 0.1667, 0.417], ["Si", 1.0, 0.5, 0.3759], ["Si", 0.1667, 0.8333, 0.3759], ["Si", 0.0, 0.0, 0.3759], ["Si", 0.1667, 0.3333, 0.3759], ["Si", 0.3333, 0.6667, 0.3759], ["Si", 0.3333, 0.1667, 0.3759], ["Si", 0.5, 0.5, 0.3759], ["Si", 0.6667, 0.8333, 0.3759], ["Si", 0.5, 1.0, 0.3759], ["Si", 0.6667, 0.3333, 0.3759], ["Si", 0.8333, 0.6667, 0.3759], ["Si", 0.8333, 0.1667, 0.3759], ["C", 0.1667, 0.6667, 0.3622], ["C", 0.3333, 0.0, 0.3622], ["C", 0.1667, 0.1667, 0.3622], ["C", 0.3333, 0.5, 0.3622], ["C", 0.5, 0.8333, 0.3622], ["C", 0.5, 0.3333, 0.3622], ["C", 0.6667, 0.6667, 0.3622], ["C", 0.8333, 0.0, 0.3622], ["C", 0.6667, 0.1667, 0.3622], ["C", 0.8333, 0.5, 0.3622], ["C", 0.0, 0.8333, 0.3622], ["C", 0.0, 0.3333, 0.3622], ["H", 0.1667, 0.6667, 0.339], ["H", 0.3333, 0.0, 0.339], ["H", 0.1667, 0.1667, 0.339], ["H", 0.3333, 0.5, 0.339], ["H", 0.5, 0.8333, 0.339], ["H", 0.5, 0.3333, 0.339], ["H", 0.6667, 0.6667, 0.339], ["H", 0.8333, 0.0, 0.339], ["H", 0.6667, 0.1667, 0.339], ["H", 0.8333, 0.5, 0.339], ["H", 0.0, 0.8333, 0.339], ["H", 0.0, 0.3333, 0.339], ["Si", 0.0033, 0.5025, 0.999], ["Si", 0.1602, 0.827, 0.9982], ["Si", 0.0009, 1.0, 0.0007], ["Si", 0.1614, 0.3285, 0.0006], ["Si", 0.3348, 0.6671, 0.0008], ["Si", 0.3322, 0.1706, 0.9996], ["Si", 0.498, 0.4944, 0.0001], ["Si", 0.6648, 0.8284, 0.0022], ["Si", 0.5019, 0.9989, 0.9998], ["Si", 0.6729, 0.3384, 0.9974], ["Si", 0.8309, 0.6675, 0.0011], ["Si", 0.8354, 0.1646, 0.9984], ["C", 0.1685, 0.667, 0.0135], ["C", 0.3313, 0.9987, 0.0106], ["C", 0.1663, 0.1658, 0.0148], ["C", 0.3313, 0.4973, 0.0126], ["C", 0.5007, 0.8331, 0.0148], ["C", 0.503, 0.3319, 0.0133], ["C", 0.6617, 0.6622, 0.0145], ["C", 0.8315, 0.9971, 0.0136], ["C", 0.6688, 0.1679, 0.0114], ["C", 0.8365, 0.5021, 0.0131], ["C", 0.0004, 0.8336, 0.0136], ["C", 0.9974, 0.3334, 0.0132], ["Si", 0.1667, 0.6667, 0.0544], ["Si", 0.3324, 0.9995, 0.0535], ["Si", 0.1667, 0.1664, 0.0549], ["Si", 0.3327, 0.4991, 0.0543], ["Si", 0.5002, 0.8333, 0.0551], ["Si", 0.501, 0.3331, 0.0542], ["Si", 0.6653, 0.6654, 0.055], ["Si", 0.8328, 0.9995, 0.0546], ["Si", 0.6675, 0.1674, 0.0536], ["Si", 0.8339, 0.5, 0.0541], ["Si", 0.0006, 0.8336, 0.0545], ["Si", 0.999, 0.3334, 0.0542], ["C", 0.1667, 0.5, 0.0681], ["C", 0.3333, 0.8333, 0.0681], ["C", 0.1667, 1.0, 0.0681], ["C", 0.3333, 0.3333, 0.0681], ["C", 0.5, 0.6667, 0.0681], ["C", 0.5, 0.1667, 0.0681], ["C", 0.6667, 0.5, 0.0681], ["C", 0.8333, 0.8333, 0.0681], ["C", 0.6667, 1.0, 0.0681], ["C", 0.8333, 0.3333, 0.0681], ["C", 0.0, 0.6667, 0.0681], ["C", 0.0, 0.1667, 0.0681], ["Si", 0.1667, 0.5, 0.1092], ["Si", 0.3333, 0.8333, 0.1092], ["Si", 0.1667, 1.0, 0.1092], ["Si", 0.3333, 0.3333, 0.1092], ["Si", 0.5, 0.6667, 0.1092], ["Si", 0.5, 0.1667, 0.1092], ["Si", 0.6667, 0.5, 0.1092], ["Si", 0.8333, 0.8333, 0.1092], ["Si", 0.6667, 1.0, 0.1092], ["Si", 0.8333, 0.3333, 0.1092], ["Si", 0.0, 0.6667, 0.1092], ["Si", 0.0, 0.1667, 0.1092], ["C", 0.1667, 0.6667, 0.1229], ["C", 0.3333, 0.0, 0.1229], ["C", 0.1667, 0.1667, 0.1229], ["C", 0.3333, 0.5, 0.1229], ["C", 0.5, 0.8333, 0.1229], ["C", 0.5, 0.3333, 0.1229], ["C", 0.6667, 0.6667, 0.1229], ["C", 0.8333, 0.0, 0.1229], ["C", 0.6667, 0.1667, 0.1229], ["C", 0.8333, 0.5, 0.1229], ["C", 0.0, 0.8333, 0.1229], ["C", 0.0, 0.3333, 0.1229], ["Si", 0.1667, 0.6667, 0.1638], ["Si", 0.3333, 0.0, 0.1638], ["Si", 0.1667, 0.1667, 0.1638], ["Si", 0.3333, 0.5, 0.1638], ["Si", 0.5, 0.8333, 0.1638], ["Si", 0.5, 0.3333, 0.1638], ["Si", 0.6667, 0.6667, 0.1638], ["Si", 0.8333, 0.0, 0.1638], ["Si", 0.6667, 0.1667, 0.1638], ["Si", 0.8333, 0.5, 0.1638], ["Si", 0.0, 0.8333, 0.1638], ["Si", 0.0, 0.3333, 0.1638], ["C", 1.0, 0.5, 0.1774], ["C", 0.1667, 0.8333, 0.1774], ["C", 0.0, 0.0, 0.1774], ["C", 0.1667, 0.3333, 0.1774], ["C", 0.3333, 0.6667, 0.1774], ["C", 0.3333, 0.1667, 0.1774], ["C", 0.5, 0.5, 0.1774], ["C", 0.6667, 0.8333, 0.1774], ["C", 0.5, 1.0, 0.1774], ["C", 0.6667, 0.3333, 0.1774], ["C", 0.8333, 0.6667, 0.1774], ["C", 0.8333, 0.1667, 0.1774], ["Si", 1.0, 0.5, 0.2184], ["Si", 0.1667, 0.8333, 0.2184], ["Si", 0.0, 0.0, 0.2184], ["Si", 0.1667, 0.3333, 0.2184], ["Si", 0.3333, 0.6667, 0.2184], ["Si", 0.3333, 0.1667, 0.2184], ["Si", 0.5, 0.5, 0.2184], ["Si", 0.6667, 0.8333, 0.2184], ["Si", 0.5, 1.0, 0.2184], ["Si", 0.6667, 0.3333, 0.2184], ["Si", 0.8333, 0.6667, 0.2184], ["Si", 0.8333, 0.1667, 0.2184], ["C", 0.1667, 0.6667, 0.2321], ["C", 0.3333, 0.0, 0.2321], ["C", 0.1667, 0.1667, 0.2321], ["C", 0.3333, 0.5, 0.2321], ["C", 0.5, 0.8333, 0.2321], ["C", 0.5, 0.3333, 0.2321], ["C", 0.6667, 0.6667, 0.2321], ["C", 0.8333, 0.0, 0.2321], ["C", 0.6667, 0.1667, 0.2321], ["C", 0.8333, 0.5, 0.2321], ["C", 0.0, 0.8333, 0.2321], ["C", 0.0, 0.3333, 0.2321], ["H", 0.1667, 0.6667, 0.2553], ["H", 0.3333, 0.0, 0.2553], ["H", 0.1667, 0.1667, 0.2553], ["H", 0.3333, 0.5, 0.2553], ["H", 0.5, 0.8333, 0.2553], ["H", 0.5, 0.3333, 0.2553], ["H", 0.6667, 0.6667, 0.2553], ["H", 0.8333, 0.0, 0.2553], ["H", 0.6667, 0.1667, 0.2553], ["H", 0.8333, 0.5, 0.2553], ["H", 0.0, 0.8333, 0.2553], ["H", 0.0, 0.3333, 0.2553], ["O", 0.8546, 0.5136, 0.7902], ["O", 0.0028, 0.0182, 0.9655], ["O", 0.7476, 0.8486, 0.7276], ["O", 0.8909, 0.9997, 0.6805], ["Si", 0.4882, 0.5709, 0.7815], ["O", 0.2959, 0.1873, 0.8714], ["Si", 0.9103, 0.3054, 0.6523], ["Al", 0.1667, 0.7972, 0.6672], ["O", 0.4245, 0.8074, 0.7673], ["O", 0.3769, 0.7811, 0.872], ["O", 0.5882, 0.4982, 0.7902], ["O", 0.6536, 0.8517, 0.6301], ["O", 0.845, 0.8357, 0.9156], ["O", 0.0409, 0.7302, 0.816], ["Si", 0.513, 0.1287, 0.8178], ["O", 0.1566, 0.3543, 0.8694], ["Si", 0.0304, 0.9989, 0.6655], ["Si", 0.8312, 0.9149, 0.7589], ["O", 0.636, 0.3316, 0.6296], ["O", 0.1744, 0.1337, 0.6773], ["O", 0.4932, 0.2925, 0.9213], ["O", 0.0477, 0.3657, 0.674], ["O", 0.0787, 0.9749, 0.8389], ["Al", 0.4832, 0.1944, 0.8894], ["Si", 0.0333, 0.8087, 0.8469], ["O", 0.4967, 0.603, 0.7472], ["O", 0.5248, 0.8359, 0.918], ["Si", 0.2117, 0.7223, 0.8827], ["Al", 0.8223, 0.6796, 0.6663], ["Si", 0.8154, 0.5207, 0.7225], ["O", 0.9393, 0.6627, 0.7377], ["O", 0.8772, 0.8127, 0.7758], ["O", 0.8423, 0.1612, 0.6293], ["Si", 0.3182, 0.2347, 0.6974], ["O", 0.7686, 0.5459, 0.6913], ["O", 0.6899, 0.3542, 0.9626], ["Si", 0.7385, 0.8746, 0.6941], ["O", 0.9287, 0.6049, 0.9196], ["O", 0.3584, 0.6677, 0.6315], ["Al", 0.0371, 0.5656, 0.8053], ["Si", 0.0586, 0.4112, 0.8568], ["O", 0.0313, 0.1628, 0.9159], ["O", 0.692, 0.2987, 0.8969], ["O", 0.2477, 0.6135, 0.7281], ["O", 0.3582, 0.6891, 0.9652], ["O", 0.1601, 0.8301, 0.8694], ["O", 0.0236, 0.2747, 0.7822], ["O", 0.023, 0.5195, 0.9633], ["Al", 0.726, 0.2027, 0.8704], ["O", 0.1927, 0.2369, 0.821], ["O", 0.6407, 0.8072, 0.9645], ["O", 0.8773, 0.4108, 0.7138], ["O", 0.6839, 0.4187, 0.7451], ["Si", 0.5548, 0.8678, 0.7908], ["O", 0.1982, 0.6992, 0.9174], ["Al", 0.1893, 0.2582, 0.8953], ["O", 0.4342, 0.0183, 0.8986], ["Si", 0.2322, 0.1257, 0.838], ["Si", 0.3761, 0.0098, 0.7136], ["O", 0.1333, 0.7981, 0.9629], ["O", 0.4985, 0.4788, 0.6299], ["O", 0.531, 0.7112, 0.8028], ["Si", 0.678, 0.4184, 0.7807], ["O", 0.3288, 0.1971, 0.9647], ["O", 0.3266, 0.1277, 0.7206], ["O", 0.6785, 0.5647, 0.9165], ["Si", 0.9739, 0.2157, 0.7488], ["O", 0.7647, 0.2041, 0.6734], ["O", 0.9462, 0.4408, 0.6304], ["O", 0.0075, 0.8345, 0.6738], ["O", 0.3467, 0.0987, 0.819], ["O", 0.3156, 0.4589, 0.7876], ["O", 0.5713, 0.1921, 0.8503], ["O", 0.3107, 0.3713, 0.9202], ["O", 0.3822, 0.5897, 0.6804], ["O", 0.8806, 0.7089, 0.8618], ["O", 0.3165, 0.3628, 0.7135], ["O", 0.0095, 0.0046, 0.6309], ["O", 0.525, 0.0148, 0.6301], ["Al", 0.0692, 0.4771, 0.7071], ["O", 0.8166, 0.6783, 0.9671], ["Al", 0.667, 0.0297, 0.6506], ["O", 0.0971, 0.5703, 0.8668], ["O", 0.8094, 0.1651, 0.74], ["Al", 0.9609, 0.7103, 0.7748], ["Al", 0.3699, 0.5405, 0.7192], ["O", 0.1755, 0.3801, 0.6291], ["Si", 0.0057, 0.1585, 0.9499], ["O", 0.6095, 0.9017, 0.6806], ["Al", 0.6951, 0.41, 0.9265], ["Si", 0.489, 0.326, 0.6422], ["Si", 0.0674, 0.6563, 0.9411], ["Al", 0.5219, 0.7197, 0.6569], ["O", 0.827, 0.6588, 0.63], ["O", 0.7181, 0.9428, 0.7781], ["O", 0.6596, 0.0184, 0.875], ["Si", 0.4006, 0.3375, 0.943], ["O", 0.1695, 0.8212, 0.6303], ["O", 0.6066, 0.2574, 0.7942], ["O", 0.0794, 0.3476, 0.7289], ["O", 0.9776, 0.064, 0.7499], ["O", 0.3489, 0.1881, 0.6278], ["O", 0.8593, 0.1577, 0.9629], ["Si", 0.5052, 0.9203, 0.8901], ["Al", 0.7277, 0.7207, 0.9411], ["Si", 0.501, 0.8285, 0.9518], ["O", 0.5498, 0.096, 0.7159], ["O", 0.6857, 0.725, 0.6752], ["Si", 0.271, 0.7403, 0.7515], ["O", 0.4941, 0.4818, 0.964], ["O", 0.5136, 0.9756, 0.9647], ["Si", 0.1652, 0.3475, 0.8022], ["O", 0.1366, 0.6217, 0.6766], ["O", 0.139, 0.3044, 0.9657], ["O", 0.8901, 0.3047, 0.8535], ["O", 0.4635, 0.3049, 0.6763], ["O", 0.319, 0.9355, 0.6825], ["Al", 0.2204, 0.5223, 0.6559], ["O", 0.5327, 0.9881, 0.8098], ["Al", 0.7329, 0.2132, 0.7128], ["O", 0.1114, 0.4568, 0.8207], ["O", 0.1303, 0.6639, 0.7737], ["O", 0.2774, 0.8796, 0.7368], ["Al", 0.8468, 0.6931, 0.8988]]}, "definitions": "The barrier for holes is the channel's valence edge less the insulator's, and that for electrons is the insulator's conduction edge less the channel's. By our own rule, the glass's valence edge passes over one filled level for every 20 anions, which in oxides usually puts it 0.2 to 0.7 eV under the highest, and with nitrogen can put it further. Its conduction edge passes over up to as many empty levels that are spread over fewer than ten atoms.", "run_times": ["r²SCAN and HSE06 on the channel's crystal (8 atoms): 8 s on 16 vCPUs (Intel Xeon).", "melt, quench and vibrations of the glass with PET-MAD, 6 runs (112 atoms): 2,626 to 3,510 s each on 4 vCPUs (AMD EPYC).", "r²SCAN relaxation of the glass in the DFT code, 6 runs (112 atoms): 91 to 248 s each on 16 vCPUs (AMD EPYC, Intel Xeon).", "levels of the glass in the DFT code, once with HSE06 and twice with dielectric-dependent PBE0, 6 runs (112 atoms): 170 to 353 s each on 16 vCPUs (AMD EPYC, Intel Xeon).", "melt and quench of the insulator on the channel with PET-MAD, 10 runs (292 atoms): 767 to 2,076 s each on 16 vCPUs (AMD EPYC, Intel Xeon).", "r²SCAN relaxation of the stack in the DFT code, 10 runs (388 atoms): 152 to 309 s each on 16 vCPUs (AMD EPYC)."]}